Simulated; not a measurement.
{"formula": "Ca2ZnPN", "space_group": "P2_1/m", "property": "lattice thermal conductivity", "of": {"temperature_K": 600}, "method": {"name": "the phonons' Boltzmann equation with three-phonon, four-phonon and isotope scattering, and wave-like tunnelling between branches, on forces from r²SCAN", "program": "The DFT code, phono3py 4.13 and FourPhonon 1.3, with our own scripts for the force constants", "known_error": "In our test of r²SCAN near 300 K on 44 crystals that are bonded in three dimensions, it lay typically 13% above single crystals' measured values and 50% above polycrystals', and one in ten was off by a factor of 2."}, "notes": ["The crystal is taken as perfectly ordered, and any mixing of its elements on one kind of site, as in a solid solution, would usually lower the conductivity, and greatly if their masses differ widely.", "The conductivity is a mean over directions, for the perfect lattice as it is at 0 K, whether or not that survives to this temperature.", "The force constants were fitted to the forces in 142 randomly displaced supercells, with Born charges found by perturbation theory with r²SCAN.", "The strongest bonds set the cubic forces' share, which says little of a loosely held atom.", "The carriers' medians are weighted by the heat that each mode carries, and that of the free path needn't be the product of the other two. These medians follow whichever modes still carry the heat, so more scattering can raise them.", "Branches are counted from the lowest at each wavevector.", "The phonons' mesh has 945 wavevectors, and a listed mode's share of the heat is that of all its equivalent wavevectors together. The modes nearest Γ also stand for the longer waves that the mesh misses, so their shares, and those of the lowest frequencies, depend on the mesh.", "Tunnelling between branches is in the conductivity, and is left out of the shares of the heat and of the medians.", "An element's sites are numbered in the order in which the structure lists them.", "Wavevectors q are in the reciprocal axes of the conventional cell.", "The remaining notes are on the crystal's structure and ground state.", "The gap in r²SCAN is typically 20 to 30% too narrow, by our tests."], "values": {"conductivity_W_per_m_K": 2.6, "conductivity_by_axis_W_per_m_K": {"a": 2.6, "b": 3.3, "c": 1.8}, "principal_conductivities_W_per_m_K": [1.8, 2.8, 3.3], "isotopically_pure_conductivity_W_per_m_K": 2.7, "conductivity_in_100_nm_grains_W_per_m_K": 2.1, "conductivity_by_axis_within_one_100_nm_grain_W_per_m_K": {"a": 2.0, "b": 2.7, "c": 1.4}, "frequency_below_which_heat_is_carried_in_100_nm_grains_cm-1": {"50%": 80, "90%": 207}, "percent_of_heat_by_the_lowest_three_branches_in_100_nm_grains": 64, "lattice_thermal_diffusivity_mm2_per_s": 1.2, "isochoric_heat_capacity_MJ_per_m3_K": 2.14, "heat_carriers": {"median_free_path_nm": 14, "median_speed_km_per_s": 3.2, "median_lifetime_ps": 4.4, "percent_of_heat_capacity_that_carries_half_the_heat": 0.93}, "frequency_below_which_heat_is_carried_cm-1": {"50%": 64, "90%": 177}, "percent_of_heat_by_frequency_cm-1": {"0 to 50": 35, "50 to 100": 36, "100 to 150": 16, "150 to 200": 4, "200 to 250": 3, "250 to 300": 1, "over 300": 4}, "percent_of_heat_by_branch": {"1": 22, "2": 27, "3": 22, "4": 5, "5": 5, "6": 3, "7 to 30": 15}, "modes_that_carry_the_most_heat": [{"branch": 1, "at": "q = (1/9, 0, 0)", "equivalent_wavevectors": 2, "frequency_cm-1": 20, "speed_km_per_s": 3.3, "lifetime_ps": 73, "percent_of_heat": 2.8}, {"branch": 2, "at": "q = (0, 1/15, 1/7)", "equivalent_wavevectors": 4, "frequency_cm-1": 34, "speed_km_per_s": 3.7, "lifetime_ps": 30, "percent_of_heat": 2.6}, {"branch": 3, "at": "q = (0, 1/15, 0)", "equivalent_wavevectors": 2, "frequency_cm-1": 42, "speed_km_per_s": 6.9, "lifetime_ps": 14, "percent_of_heat": 2.5}, {"branch": 3, "at": "q = (0, 0, 1/7)", "equivalent_wavevectors": 2, "frequency_cm-1": 36, "speed_km_per_s": 5.6, "lifetime_ps": 19, "percent_of_heat": 2.3}, {"branch": 3, "at": "q = (1/9, 0, −1/7)", "equivalent_wavevectors": 2, "frequency_cm-1": 40, "speed_km_per_s": 5.4, "lifetime_ps": 19, "percent_of_heat": 2.1}, {"branch": 2, "at": "q = (1/9, 1/15, −1/7)", "equivalent_wavevectors": 4, "frequency_cm-1": 35, "speed_km_per_s": 3.6, "lifetime_ps": 26, "percent_of_heat": 2.0}, {"branch": 3, "at": "q = (1/9, 1/15, 0)", "equivalent_wavevectors": 4, "frequency_cm-1": 56, "speed_km_per_s": 6.5, "lifetime_ps": 7.3, "percent_of_heat": 1.9}, {"branch": 2, "at": "q = (0, 1/15, 0)", "equivalent_wavevectors": 2, "frequency_cm-1": 24, "speed_km_per_s": 4.1, "lifetime_ps": 30, "percent_of_heat": 1.8}], "heat_capacity_weighted_anharmonic_linewidth_percent_of_frequency": 3.8, "cubic_forces_at_classical_thermal_displacements_percent_of_harmonic": 26, "four_phonon_percent_of_heat_carrying_phonons_scattering": 9, "tunnelling_percent_of_conductivity": 10}, "structure": {"cell": {"a": 6.582, "b": 3.768, "c": 7.902, "beta": 107.37}, "sites": [["Ca", "2e", 0.1739, 0.25, 0.3755], ["Ca", "2e", 0.194, 0.25, 0.9657], ["Zn", "2e", 0.5264, 0.25, 0.7457], ["P", "2e", 0.6902, 0.25, 0.3029], ["N", "2e", 0.8301, 0.25, 0.8271]], "relaxed_in": "r²SCAN", "starting_structure": "a calculated one from the Alexandria database"}, "ground_state": {"method": "r²SCAN", "program": "dft", "energy_above_hull_meV_per_atom": 16, "magnetic_order": "none"}, "notes_on_the_results": {"notes": ["The direction of the lowest principal value lies 11° from c.", "The conductivity would be 11% higher without four-phonon scattering, and unchanged in the relaxation-time approximation.", "Our own correction for the longest sound waves, which phono3py's mesh samples poorly, gives 12% of the conductivity.", "The grains' walls are taken to scatter every phonon. The conductivity in grains includes 0.27 W/(m K) of tunnelling, which was calculated again with the walls' scattering added to the modes' widths. The values by axis within one grain include tunnelling.", "Tunnelling isn't calculated again for the mean values without four-phonon scattering and with one isotope of each element, but is held at 0.27 W/(m K).", "By the fitted force constants, the lowest optical mode at Γ is 82 cm⁻¹, with 66% of its kinetic energy on Zn and 27% on Ca (21% on Ca1); and the lowest mode of the waves that double the cell, at q = (0, 0, 1/2), is 57 cm⁻¹, moving the atoms mostly along a, with 45% of its kinetic energy on Zn, 34% on Ca (23% on Ca2 and 10% on Ca1) and 14% on P. A mode can be low because its atoms are heavy, so these shares needn't show which atom is held most loosely.", "A separate calculation of its harmonic spectrum, by frozen waves, found no imaginary mode at its own wavevectors."]}, "run_times": {"this_property": ["Drawing of randomly displaced supercells: 2 s on 4 vCPUs (AMD EPYC).", "r²SCAN single point, 98 runs: from 6 s (50 atoms, 2×2×2 k-mesh) to 18 s (50 atoms, 12 k-points) on 16 vCPUs, summing to 19 min.", "r²SCAN single point, 48 runs: from 16 s (30 atoms, 10 k-points) to 25 s (40 atoms, 2×2×2 k-mesh) on 4 vCPUs (AMD EPYC), summing to 16 min.", "r²SCAN DFPT permittivity and Born charges with their ground state (10 atoms, 80 k-points, 252-point k-mesh for the density and further k-points of its own for the field's response): 82 s on 16 vCPUs (AMD EPYC).", "phono3py and FourPhonon, phonon Boltzmann transport with three-phonon scattering and randomly sampled four-phonon processes, after a fit of force constants to given forces (10 atoms, 945 three-phonon q-points): 6.0 min on 16 vCPUs (AMD EPYC).", "Together these used 8.1 vCPU-hours."]}}